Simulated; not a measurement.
{"material": "amorphous SiO₂/largely crystalline HfO₂ with an oxide layer of Ba", "family": "dipole layers between amorphous silica and largely crystalline hafnia", "design": {"dopant": "Ba", "codopant": null, "share": 50}, "added_cations_1e14_per_cm2": {"Ba": 7.26}, "method": "Learned potentials made this structure. NEP89 quenched the two films, and PET-MAD relaxed them, and then, with every mass set to 25 u, melted the middle of the stack at 5000 K, held it at 3200 K for 4.5 ps, cooled it to 1400 K in 9 ps and then to 100 K, and relaxed it. r²SCAN at 500 eV (PAW, Γ point, dipole correction) then relaxed it for up to 12 steps, towards 0.12 eV/Å. Atoms tagged 0 stayed where the potentials put them, and those tagged 2 moved as one body. The undoped stacks' and crystalline oxides' values were calculated beforehand in the DFT code, with the same PAW files. A threshold shift is the vacuum step of a blank, which is the same stack with a layer of HfO₂, less this stack's.", "check_against_measurements": "This method missed its check: for six elements, differences between mean shifts were 0.32 V off, where 0.25 was allowed and predicting no change gives 0.44. That supports a large change's direction, and not its size. The other quantities are unchecked. No measured shift was compared for Ba.", "limits": "There is no silicon channel, gate metal or fixed charge, and the layer was put at the interface by hand. The potentials have no explicit long-range electrostatics. PET-MAD's energies favour large dipoles more than r²SCAN's do, so it probably exaggerates differences between layers. The slab's free faces can set its gap. The melt's height is fixed by an assumed volume for each oxide, which the added thickness mostly repeats.", "note": "This is one small glass. Its step scatters from glass to glass by 0.6 to 1.2 V, depending on the layer, so only the mean of many is a prediction. A state's shares are as the DFT code divides it among the atoms, and another division would give other shares.", "zero_of_the_shifts": "The blank only adds HfO₂ to HfO₂, which should shift nothing, yet its vacuum step lies 0.26 ± 0.05 V from that of the stack with no layer, for an unknown cause. So the zero of these shifts is unsure by about that much, and those from the blank were mostly more negative than the measured ones.", "threshold_shift_of_all_cells_V": {"mean": -1.329, "standard_error": 0.079, "cells": 126, "mean_from_the_stack_with_no_layer": -1.066}, "r2SCAN": {"vacuum_step_hafnia_less_silica_eV": -0.167, "slab_gap_eV": 3.476, "highest_filled_state_shares": {"Si": 0.0, "O": 0.95, "Hf": 0.05, "Ba": 0.0}, "lowest_empty_state_shares": {"Si": 0.28, "O": 0.66, "Hf": 0.0, "Ba": 0.05}, "threshold_shift_V": -1.628, "largest_force_left_eV_per_angstrom": 0.057, "dopants": {"Ba": {"effective_coordination_number": 5.94, "oxygen_bond_angstrom": 2.708, "share_of_its_oxygens_on_Si": 0.47, "share_of_its_oxygens_on_Hf": 0.6}}, "Si_O_Si_bridges": 43, "oxygens_on_one_Si": 9, "O_O_bonds": 0}, "structure_from_the_learned_potentials": {"cell_angstrom": [10.5, 10.5, 29.0], "elements": "Si O O Si O O Si O O O O O O O O O O O Si Si O Si O O O O Si Si O O Si O O Si Si O Si O Si Si O O O O Si Si O O O O O O O Si Si O O O Si Si Si O O Si O O O Si O O O Si O O O O Hf O O O O Hf O O O O Hf O O O O O O Hf O Hf O O Hf O O O O Hf Hf Hf Hf Hf O Hf Hf Hf Hf O Hf Hf Hf O Hf O O O O Hf O Hf O O O O O O O O O O Hf O O Hf O Hf O O O O Ba O O Ba O Ba Ba Ba Ba Ba O O Ba O", "tags": "0010011010001101100100001001101110110010011110000110110111001001011101011112112111121122221212222122122211212111212211221112211122121222112221121111111111111111", "positions_angstrom": [[9.808, 4.388, 5.867], [6.827, 3.411, 7.661], [0.129, 6.029, 9.331], [0.954, 9.727, 6.315], [6.502, 7.398, 5.319], [5.056, 6.754, 9.637], [3.019, 4.51, 9.052], [2.878, 5.903, 8.223], [8.726, 7.92, 9.66], [0.759, 0.532, 5.329], [5.803, 4.938, 5.871], [9.678, 7.114, 7.323], [8.842, 1.903, 13.923], [2.606, 2.105, 11.58], [9.866, 4.404, 7.482], [3.069, 8.288, 9.254], [9.281, 5.014, 15.09], [4.779, 7.23, 7.156], [6.358, 0.833, 6.303], [8.534, 9.735, 10.515], [8.28, 4.0, 5.473], [10.03, 7.358, 5.759], [0.396, 3.266, 5.374], [7.738, 0.859, 7.201], [6.146, 4.454, 10.083], [0.888, 8.255, 5.633], [6.811, 3.658, 6.065], [10.095, 7.096, 10.397], [9.312, 9.542, 11.827], [4.859, 0.7, 7.019], [0.063, 4.459, 8.955], [2.944, 7.659, 12.006], [6.588, 3.254, 14.312], [3.263, 0.778, 7.453], [5.827, 3.365, 8.932], [3.541, 4.879, 10.571], [3.914, 7.117, 8.499], [10.159, 9.804, 7.337], [6.18, 0.959, 10.867], [6.037, 6.415, 6.514], [4.265, 3.652, 8.48], [0.265, 4.326, 12.891], [6.089, 1.898, 9.567], [1.561, 3.826, 8.96], [5.094, 5.549, 10.722], [0.844, 1.93, 6.18], [7.196, 6.24, 7.673], [6.655, 10.052, 5.322], [10.175, 5.834, 5.193], [0.716, 3.044, 15.129], [9.832, 3.864, 10.319], [2.39, 1.992, 6.742], [0.759, 8.126, 10.59], [3.162, 0.907, 10.704], [7.415, 8.677, 5.716], [9.469, 6.22, 11.611], [6.948, 10.05, 10.55], [3.224, 0.986, 9.066], [9.21, 0.554, 7.848], [8.287, 7.394, 8.091], [0.226, 4.538, 14.6], [6.299, 2.237, 5.458], [8.869, 8.301, 5.072], [2.371, 8.446, 10.765], [10.222, 1.77, 7.379], [2.293, 10.064, 11.069], [4.681, 0.538, 11.296], [7.666, 2.699, 13.234], [7.6, 8.695, 7.358], [9.12, 0.293, 9.435], [2.43, 9.941, 6.983], [9.574, 4.58, 11.786], [4.151, 5.826, 18.151], [6.035, 5.24, 20.266], [2.341, 2.49, 19.807], [6.148, 8.878, 23.917], [1.118, 4.081, 19.255], [0.845, 9.05, 19.016], [2.65, 8.88, 23.919], [4.778, 8.582, 18.365], [9.926, 5.079, 20.256], [5.976, 10.031, 17.521], [5.682, 2.549, 19.88], [4.394, 6.475, 21.915], [5.557, 9.774, 15.654], [4.247, 0.616, 18.086], [4.393, 2.477, 23.491], [9.646, 6.439, 23.876], [0.896, 9.2, 22.106], [2.646, 3.626, 23.928], [7.95, 3.633, 19.104], [6.144, 1.184, 23.862], [9.414, 0.059, 20.234], [2.647, 10.315, 22.386], [0.889, 1.229, 21.906], [6.148, 10.315, 22.389], [4.392, 1.224, 21.905], [0.934, 6.047, 18.211], [9.648, 10.319, 22.392], [9.648, 8.882, 23.924], [10.373, 2.402, 18.921], [4.397, 9.198, 22.1], [7.897, 1.228, 21.91], [4.398, 7.731, 23.496], [2.808, 9.27, 18.322], [7.996, 8.981, 19.754], [0.894, 2.477, 23.496], [0.794, 0.756, 19.574], [6.141, 3.626, 23.919], [0.927, 7.113, 19.908], [7.954, 5.682, 19.572], [7.507, 1.846, 19.766], [7.899, 7.731, 23.496], [6.653, 7.554, 19.847], [6.145, 5.066, 22.395], [2.645, 5.066, 22.401], [4.73, 6.883, 19.724], [2.345, 0.628, 14.809], [0.897, 7.733, 23.501], [9.644, 1.187, 23.866], [4.093, 5.988, 15.316], [2.404, 7.949, 16.801], [3.884, 2.808, 15.727], [9.646, 5.069, 22.402], [7.9, 6.477, 21.914], [2.188, 2.034, 16.231], [9.339, 7.475, 19.63], [6.437, 10.408, 20.199], [7.897, 3.951, 22.109], [7.901, 9.2, 22.103], [2.348, 5.257, 20.334], [2.647, 6.438, 23.872], [7.132, 1.29, 17.859], [2.642, 1.184, 23.857], [0.896, 3.953, 22.114], [6.15, 6.436, 23.866], [2.689, 5.882, 16.766], [7.782, 5.836, 17.625], [4.392, 3.948, 22.104], [7.895, 2.48, 23.496], [9.644, 3.628, 23.928], [4.022, 1.506, 19.873], [2.694, 10.445, 20.258], [0.892, 6.48, 21.918], [8.184, 4.032, 12.38], [1.374, 5.609, 15.014], [3.156, 4.602, 13.22], [5.368, 5.783, 12.256], [6.852, 1.731, 12.128], [9.646, 7.42, 16.874], [7.813, 9.159, 17.812], [4.875, 1.197, 14.147], [0.502, 0.946, 12.915], [5.592, 3.876, 17.58], [8.898, 2.831, 16.637], [6.723, 5.792, 14.397], [1.654, 0.621, 17.701], [2.033, 3.902, 17.425], [3.442, 8.458, 14.48], [2.858, 7.798, 19.828]]}, "structure_after_r2SCAN": {"cell_angstrom": [10.5, 10.5, 29.0], "elements": "Si O O Si O O Si O O O O O O O O O O O Si Si O Si O O O O Si Si O O Si O O Si Si O Si O Si Si O O O O Si Si O O O O O O O Si Si O O O Si Si Si O O Si O O O Si O O O Si O O O O Hf O O O O Hf O O O O Hf O O O O O O Hf O Hf O O Hf O O O O Hf Hf Hf Hf Hf O Hf Hf Hf Hf O Hf Hf Hf O Hf O O O O Hf O Hf O O O O O O O O O O Hf O O Hf O Hf O O O O Ba O O Ba O Ba Ba Ba Ba Ba O O Ba O", "tags": "0010011010001101100100001001101110110010011110000110110111001001011101011112112111121122221212222122122211212111212211221112211122121222112221121111111111111111", "positions_angstrom": [[9.808, 4.388, 5.867], [6.827, 3.411, 7.661], [0.111, 5.968, 9.346], [0.954, 9.727, 6.315], [6.502, 7.398, 5.319], [5.014, 6.756, 9.661], [3.01, 4.504, 9.046], [2.878, 5.903, 8.223], [8.681, 7.849, 9.656], [0.759, 0.532, 5.329], [5.803, 4.938, 5.871], [9.678, 7.114, 7.323], [8.62, 1.653, 13.696], [2.666, 1.962, 11.583], [9.866, 4.404, 7.482], [2.993, 8.301, 9.119], [9.18, 4.562, 14.861], [4.779, 7.23, 7.156], [6.358, 0.833, 6.303], [8.451, 9.613, 10.427], [8.28, 4.0, 5.473], [10.03, 7.358, 5.759], [0.396, 3.266, 5.374], [7.738, 0.859, 7.201], [6.101, 4.449, 10.09], [0.888, 8.255, 5.633], [6.811, 3.658, 6.065], [10.027, 6.979, 10.435], [9.102, 9.367, 11.798], [4.859, 0.7, 7.019], [0.047, 4.408, 8.939], [2.968, 7.622, 11.769], [6.347, 3.005, 14.132], [3.263, 0.778, 7.453], [5.813, 3.366, 8.932], [3.505, 4.846, 10.566], [3.914, 7.117, 8.499], [10.159, 9.804, 7.337], [6.072, 0.79, 10.67], [6.037, 6.415, 6.514], [4.265, 3.652, 8.48], [0.095, 3.914, 12.636], [6.002, 1.85, 9.469], [1.554, 3.802, 8.958], [5.035, 5.544, 10.758], [0.844, 1.93, 6.18], [7.196, 6.24, 7.673], [6.655, 10.052, 5.322], [10.175, 5.834, 5.193], [0.552, 2.518, 14.797], [9.669, 3.75, 10.146], [2.39, 1.992, 6.742], [0.657, 8.052, 10.605], [3.105, 0.79, 10.629], [7.415, 8.677, 5.716], [9.362, 6.033, 11.57], [6.876, 9.923, 10.284], [3.169, 1.026, 9.027], [9.21, 0.554, 7.848], [8.287, 7.394, 8.091], [0.089, 4.037, 14.33], [6.299, 2.237, 5.458], [8.869, 8.301, 5.072], [2.275, 8.413, 10.617], [10.222, 1.77, 7.379], [2.113, 10.025, 10.875], [4.603, 0.252, 11.064], [7.453, 2.506, 13.066], [7.6, 8.695, 7.358], [9.126, 0.225, 9.433], [2.43, 9.941, 6.983], [9.386, 4.364, 11.65], [3.786, 5.246, 17.865], [5.637, 4.67, 19.837], [1.921, 1.898, 19.416], [5.715, 8.258, 23.473], [0.709, 3.486, 18.86], [0.408, 8.451, 18.575], [2.217, 8.261, 23.475], [4.355, 8.061, 17.961], [9.512, 4.492, 19.811], [5.608, 9.505, 17.187], [5.287, 1.952, 19.497], [3.962, 5.856, 21.471], [5.305, 9.227, 15.302], [3.82, 0.145, 17.596], [3.96, 1.858, 23.047], [9.214, 5.82, 23.432], [0.464, 8.58, 21.662], [2.214, 3.006, 23.485], [7.526, 3.084, 18.671], [5.711, 0.565, 23.418], [8.996, -0.537, 19.806], [2.214, 9.695, 21.942], [0.456, 0.61, 21.462], [5.716, 9.696, 21.945], [3.96, 0.605, 21.461], [0.534, 5.459, 17.797], [9.215, 9.7, 21.948], [9.215, 8.263, 23.48], [9.94, 1.813, 18.556], [3.965, 8.578, 21.656], [7.464, 0.609, 21.466], [3.966, 7.112, 23.052], [2.382, 8.705, 17.927], [7.606, 8.396, 19.331], [0.461, 1.858, 23.052], [0.371, 0.166, 19.168], [5.709, 3.006, 23.475], [0.518, 6.514, 19.505], [7.55, 5.132, 19.124], [7.123, 1.292, 19.353], [7.467, 7.112, 23.052], [6.262, 6.979, 19.398], [5.712, 4.446, 21.951], [2.212, 4.447, 21.957], [4.335, 6.345, 19.364], [2.142, 0.106, 14.491], [0.464, 7.114, 23.057], [9.212, 0.567, 23.422], [3.914, 5.49, 15.185], [1.968, 7.388, 16.42], [3.632, 2.304, 15.362], [9.214, 4.45, 21.958], [7.467, 5.858, 21.47], [1.978, 1.462, 15.936], [8.939, 6.89, 19.202], [6.02, 9.819, 19.707], [7.465, 3.332, 21.665], [7.468, 8.581, 21.66], [1.916, 4.669, 19.911], [2.214, 5.819, 23.428], [6.755, 0.759, 17.442], [2.21, 0.564, 23.413], [0.463, 3.333, 21.67], [5.717, 5.816, 23.422], [2.358, 5.355, 16.482], [7.395, 5.322, 17.169], [3.959, 3.329, 21.66], [7.462, 1.86, 23.052], [9.211, 3.009, 23.484], [3.614, 0.941, 19.446], [2.292, 9.86, 19.814], [0.46, 5.861, 21.474], [7.983, 3.82, 12.194], [1.276, 5.076, 14.669], [3.242, 4.042, 13.174], [5.301, 5.76, 12.288], [6.666, 1.522, 11.967], [9.447, 7.036, 16.508], [7.433, 8.595, 17.396], [4.741, 0.704, 13.888], [0.344, 0.746, 12.707], [5.225, 3.333, 17.214], [8.586, 2.369, 16.303], [6.556, 5.598, 14.556], [1.238, 0.027, 17.306], [1.727, 3.332, 17.078], [3.284, 7.923, 14.243], [2.432, 7.223, 19.416]]}, "run_times": ["melt and quench of 2 cells with the learned potential PET-MAD, 64 runs (160 atoms): 2,282 to 7,462 s each on 4 vCPUs (AMD EPYC, Intel Xeon).", "r²SCAN relaxation, 126 runs (160 atoms): 100 to 864 s each on 16 vCPUs (AMD EPYC, Intel Xeon).", "HSE06 single point, 4 runs (160 atoms): 441 to 710 s each on 16 vCPUs (AMD EPYC, Intel Xeon)."]}